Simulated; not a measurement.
{"formula": "NaCoMnSe3", "space_group": "P2_1/m", "property": "Bader charges", "method": {"name": "r²SCAN, with Bader's analysis of the density", "program": "our DFT code", "known_error": "In our tests on over 100 crystals, our DFT code's and VASP's mean charges of an element differed by 0.01 e in the median, and by about 0.3 e at most, in perchlorates, where our DFT code's match a calculation with all the electrons."}, "notes": ["Sites are numbered by element in the order of the structure's list, and are given only where an element's atoms differ by 0.05 e or more.", "A Bader charge is not an oxidation state: in a salt it's usually smaller, and in an alloy it also counts how the atoms share the space.", "Our own script averages the atoms' charges, and gives any maximum of the density on a bond between two like atoms of a non-metal or metalloid to those atoms.", "The remaining notes are on the crystal's structure and ground state.", "r²SCAN's large moments can open a gap in a chalcogenide or pnictide of Fe, Co or Ni that is really a metal, as FeSe is, though a real gap may also be over twice as wide.", "r²SCAN can choose the wrong magnetic order, or give one to a crystal that really has none."], "caution": "The crystal's structure or ground state is in some doubt; see the notes after the results.", "structure": {"cell": {"a": 7.167, "b": 3.683, "c": 10.711, "beta": 106.73}, "sites": [["Na", "2e", 0.2881, 0.25, 0.3074], ["Co", "2e", 0.0883, 0.25, 0.6016], ["Mn", "2e", 0.6576, 0.25, 0.1253], ["Se", "2e", 0.095, 0.25, 0.825], ["Se", "2e", 0.5796, 0.25, 0.8701], ["Se", "2e", 0.7527, 0.25, 0.4712]], "relaxed_in": "r²SCAN", "starting_structure": "a calculated one from the Alexandria database"}, "values": {"mean_charges_e": {"Na": 0.87, "Co": 0.71, "Mn": 1.17, "Se": -0.92}, "charges_of_unlike_sites_e": {"Se1": -0.84, "Se2": -0.97, "Se3": -0.94}, "mean_basin_volumes_Å3": {"Na": 10.2, "Co": 13.1, "Mn": 12.1, "Se": 33.4}}, "ground_state": {"method": "r²SCAN", "program": "our DFT code", "energy_above_hull_meV_per_atom": 55, "magnetic_order": "antiferromagnetic"}, "notes_on_the_results": {"notes": ["The remaining notes are on the crystal's structure and ground state.", "The crystal's relaxation moved far from the starting structure."]}, "run_times": {"this_property": ["Our DFT code, r²SCAN single point with Bader charges (24 atoms, 168 k-points, spin-polarised): 2.6 min on 16 vCPUs (Intel Xeon)."]}}